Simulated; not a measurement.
{"formula": "LaIrAs", "space_group": "I4_1md", "property": "plasma frequency and Fermi velocity", "method": {"name": "r²SCAN", "program": "The DFT code and BoltzTraP2 26.3.1", "known_error": "In our tests on 28 metals, its plasma frequencies missed the measured ones by 13% in the median and were mostly too high, most of all in the magnets Fe and FeSn, at 1.7 and 2.6 times the measured."}, "notes": ["BoltzTraP2 interpolated the bands from 351 irreducible k-points. The sums over the Fermi surface are at 300 K, without spin–orbit coupling. The plasma frequency is Drude's, unscreened. All electrons are taken to have one mean free path λ, which isn't calculated. Correlations that make electrons heavier are left out."], "structure": {"cell": {"a": 4.225, "c": 14.901}, "sites": [["La", "4a", 0, 0, 0], ["Ir", "4a", 0, 0, 0.4135], ["As", "4a", 0, 0, 0.5792]], "relaxed_in": "r²SCAN", "starting_structure": "a calculated one from the Materials Project"}, "values": {"plasma_frequency_eV": 3.04, "rms_fermi_velocity_1e5_m_per_s": 3.95, "resistivity_times_mean_free_path_1e-16_ohm_m2": 21.8, "lowest_plasma_frequency_eV": 2.64, "highest_plasma_frequency_eV": 3.23, "resistivity_times_mean_free_path_along_best_axis_1e-16_ohm_m2": 19.4, "resistivity_times_mean_free_path_along_worst_axis_1e-16_ohm_m2": 29.1}, "ground_state": {"method": "r²SCAN", "program": "dft", "energy_above_hull_meV_per_atom": 56, "magnetic_order": "none"}, "notes_on_the_results": {"notes": ["The plasma frequency is 3.23 eV in the ab plane and 2.64 along c, with a root mean square of 3.04.", "The resistivity times λ is 19.4 × 10⁻¹⁶ Ω m² in the ab plane and 29.1 along c, with a harmonic mean of 21.8."]}, "run_times": {"this_property": ["r²SCAN single point with band energies, 2 runs (6 atoms, 400 k-points): 15 s (bands at 60 k-points) and 25 s (bands at 161 k-points) on 4 vCPUs (AMD EPYC).", "r²SCAN single point with band energies, 3 runs (6 atoms, 400 k-points): from 13 s to 16 s (both of those: bands at 320 k-points) on 16 vCPUs, summing to 44 s.", "BoltzTraP2, band interpolation and Boltzmann transport, 3 runs (6 atoms, 5 bands): from 4 s (161 irreducible k-points) to 6 s (351 irreducible k-points) on 4 vCPUs (AMD EPYC), summing to 15 s.", "Together these used 15 vCPU-minutes."]}}